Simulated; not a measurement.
{"formula": "LaIr", "space_group": "P6_3/mmc", "property": "Mössbauer parameters", "of": {"nucleus": "193Ir"}, "method": {"name": "r²SCAN", "program": "dft", "known_error": "These runs use's own PAW data, which differ from the ground state's."}, "notes": ["Spin–orbit coupling is left out, which can move the gradients at and beside Ir. In our tests it moved some heavy elements' by next to nothing, and Bi's in Bi₂Se₃ by over half."], "values": {"sites": {"Ir": {"isomer_shift_mm_per_s": 2.33, "quadrupole_splitting_mm_per_s": -6.85, "Vzz_1e21_V_per_m2": -44.4, "asymmetry": 0, "Vzz_axis": "along c (towards a neighbouring Ir)"}}}, "structure": {"cell": {"a": 4.475, "c": 5.786}, "sites": [["La", "2c", "1/3", "2/3", 0.25], ["Ir", "2a", 0, 0, 0]], "relaxed_in": "r²SCAN", "starting_structure": "a calculated one from the Alexandria database"}, "ground_state": {"method": "r²SCAN", "program": "dft", "energy_above_hull_meV_per_atom": 0, "magnetic_order": "none"}, "notes_on_the_results": {"notes": ["The parameters are for atoms at rest. Velocities are for the γ ray of 73 keV. The splitting has the sign of eQVzz, for the ground level's tabulated quadrupole moment Q of +751 mb (Stone, IAEA, INDC(NDS)-0833, 2021).", "By Löwdin's projections in the DFT code, Ir's d orbitals hold 8.17 electrons, and dxy + dx²−y² − (dxz + dyz)/2 − dz² is +0.10, with z along the axis of Vzz. These counts move charge from anions to cations, so they compare only between sites with like neighbours, and to about 0.03 electron. A positive imbalance makes Vzz more positive, but uneven p orbitals, which aren't counted, often outweigh it.", "The isomer shift is against Ir metal, from the density at the nucleus by a straight line that is fitted to the measured shifts of 7 sites. So few sites make the known error itself unsure, and five of them are complex ions, which we calculated in salts of our own choice."]}, "run_times": {"this_property": ["r²SCAN single point with electric field gradients (4 atoms, 12,500 k-points): 2.2 min on 4 vCPUs (Intel Xeon).", "r²SCAN single point with electric field gradients on a coarser k-mesh as a check (4 atoms, 4,536 k-points): 60 s on 4 vCPUs (Intel Xeon).", "r²SCAN single point (4 atoms, 2,700 k-points): 20 s on 4 vCPUs (Intel Xeon).", "Together these used 14 vCPU-minutes."]}}